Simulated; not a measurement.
{"formula": "ScCl3", "space_group": "R-3", "property": "relaxed structure and ground state", "method": {"name": "r²SCAN+rVV10", "program": "dft", "in_general": "The crystal is relaxed with density functional theory in a plane-wave PAW code, using r²SCAN+rVV10, with spin. That is r²SCAN, a meta-GGA functional, with the nonlocal rVV10 term for dispersion forces. DFT starts from a learned potential's guess (PET-MAD or PET-OMat) where that lies near the starting structure, and from the starting structure too where the guess goes far. A few collinear magnetic orders are tried wherever a moment survives, and the relaxation keeps the starting symmetry unless such an order lowers it. All this is at 0 K, for perfectly ordered crystals, without zero-point energy, spin–orbit coupling or a Hubbard U."}, "structure": {"cell": {"a": 6.346, "c": 17.579}, "sites": [["Sc", "6c", 0, 0, 0.1665], ["Cl", "18f", -0.0005, 0.3555, 0.5803]], "relaxed_in": "r²SCAN+rVV10", "starting_structure": "a measured one from the Crystallography Open Database", "before_relaxation": {"space_group": "R-3", "cell": {"a": 6.378, "c": 17.79}, "sites": [["Sc", "6c", 0, 0, 0.1667], ["Cl", "18f", 0.001, 0.3457, 0.5791]]}}, "values": {"volume_Å3_per_atom": 25.55, "density_g_per_cm3": 2.46, "formation_energy_eV_per_atom": -2.51, "cohesive_energy_eV_per_atom": 4.55, "band_gap_eV": 4.09, "least_direct_gap_eV": 4.26, "magnetic_order": "none"}, "measured": ["Measured at 293 K: a = 6.378 Å and c = 17.790 Å (Acta Chemica Scandinavica, 1994; COD 1558410). The relaxed volume is 2.2% smaller. In the measured cell, the relaxed fractional coordinates put every atom within 0.08 Å of its measured place."], "notes_on_the_results": {"notes": ["Relaxed ScCl₃: space group R-3, 8 atoms in the primitive cell, 25.55 Å³ per atom, 2.46 g/cm³", "Neighbours: Sc has 6 Cl at 2.49 Å [ScCl₆ octahedron, angles 85 to 93°]. Cl has 2 Sc at 2.49 Å (95° apart). The shortest Sc–Sc distance is 3.66 Å.", "The strongest bonds, judged by their lengths, form layers, and the shortest contact between those is Cl–Cl at 3.66 Å.", "Formation energy: −2.510 eV per atom, from hcp Sc (space group P6_3/mmc, ferromagnetic in r²SCAN+rVV10, unlike the real metal; the moments lower it by about 40 meV per atom) and Cl₂ molecules.", "Cohesive energy: 4.55 eV per atom, from free atoms. The elements' own are Sc 4.21, Cl 1.31. The calculated values leave out spin–orbit coupling, which lowers the cohesive energy of this crystal by 0.03 eV per atom, to 4.52. That estimate has only the changes in the elements' own cohesive energies.", "Magnetism: no moments survive from a start with parallel spins.", "Band gap (r²SCAN+rVV10): 4.09 eV, indirect, from Γ to the zone-boundary point k = (0.5, 0, 0.5). The least direct gap is 4.26 eV, at the zone-boundary point k = (0.5, 0, 0.5). Here k is in the reciprocal axes of the conventional cell."]}, "run_times": {"this_calculation": ["r²SCAN+rVV10 single point (8 atoms, 50 k-points, spin-polarised): 7 s on 4 vCPUs (AMD EPYC).", "r²SCAN+rVV10 relaxation (8 atoms, 50 k-points, 7 steps): 9 s on 4 vCPUs (AMD EPYC).", "r²SCAN+rVV10 relaxation (8 atoms, 6×6×6 k-mesh, 2 steps): 5 s on 16 vCPUs (AMD EPYC).", "r²SCAN+rVV10 single point with band energies, 3 runs (8 atoms, 4×4×4 k-mesh): from 7 s (bands at 15 k-points) to 12 s (bands at 69 k-points) on 4 vCPUs (AMD EPYC), summing to 30 s.", "Together these used 4.4 vCPU-minutes."]}}